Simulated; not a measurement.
{"title": "The residual resistivity of TiSi2 (C49) with Si on sites of Ti, 12.1 for each 100 of all its sites, which is 36% of its Ti sites", "composition, at.%": {"Ti": 21.2, "Si": 78.8}, "the perfect crystal": "TiSi2 (C49), Cmcm (63)", "series": ["The residual resistivity of TiSi2 (C49) with Si on sites of Ti", "The residual resistivity of TiSi2 (C49) with defects, about 12 for each 100 of all the crystal's sites", "The residual resistivity of silicides with Si on sites of the other element, about 12 for each 100 of all the crystal's sites"], "method": "The Kubo–Greenwood formula, summed by our own script on the levels and velocities of plane-wave PAW DFT in VASP 6.6.1, in r²SCAN, PBEsol and LDA, all on structures that PBEsol relaxed at 400 eV on 2×2×2 k-points. Each method has one self-consistent run on each cell, on 8 other inequivalent k-points, at 400 eV, with a Gaussian smearing of 0.1 eV and the PBE PAW datasets Si and Ti_pv. The runs have no spin, and no moments were tried. A periodic cell conducts perfectly by itself, so each one's conductivity, as a mean over directions, was summed with an added scattering rate η of 0.1 to 0.5 eV (a Lorentzian's half width), and fitted to 1/(ρ + aη) + cη. The result is the cells' mean ρ, and the extrapolation is our own. The atoms are at rest, so it leaves out phonons, as well as grain boundaries, surfaces, spin–orbit coupling and localisation beyond the cell.", "structures found by": "Three supercells of different shapes each had 66 Ti and 132 Si sites. In each, 24 random Ti atoms were replaced by Si. Each cell was shaken and relaxed on the learned potential PET-MAD, and PBEsol then relaxed its atoms and its cell. The disorder is frozen in, and wasn't annealed. We didn't calculate whether the crystal would hold so much, or would hold it in this form, so a real film may instead have other defects, clusters or a second phase.", "our tests": "We compared about 680 of our results with about 3 defects for each 100 sites, in PBEsol, with the dilute limit by another method and program, which they needn't match exactly. In hosts with ample carriers, about 530 defects with no spin gave a median of 0.99 times that limit, with four fifths between 0.78 and 1.22 times, and all between 0.3 and 2.5. Another 70 weak scatterers, whose limit is under 5 µΩ·cm, gave 0.8 to 2.3 times, and 34 that were run with spin 0.2 to 1.9. In semimetals and other hosts with few carriers, 46 gave 0.1 to 3.3 times. That leaves out the cases that we call unresolved and ten whose guests lay in another place, and no larger amount was compared. The functionals share these errors, so their spread is no bound on them.", "lab check": "This method narrowly passed its lab check on crystals. r²SCAN (or PBEsol, for three with moments) was off by a factor of 1.32 on average, where our limit for passing is 1.35, against the measured residual resistivities of 21 crystals with 2 to 26% of vacancies or solutes. It gave 0.6 to 1.3 times the measured value, but 3.5 times for one nitride whose perfect crystal is unstable. It put in the right order all ten pairs that differ only in amount, and whose measured values differ by over 20%. None had interstitials or exchanged atoms, and none was of NiAl, TiN, Ru, Mo, Rh or Ir.", "doubts": ["Some of these results are doubtful; see the notes after them."], "results": {"r²SCAN": {"the residual resistivity, in µΩ·cm": 147, "the same from each cell alone, µΩ·cm": [155, 144, 143], "the same from η of 0.2 to 0.6 eV, µΩ·cm": 150, "the same for the perfect crystal, which should give zero, µΩ·cm": 7.4, "states at the Fermi level, per eV and atom": 0.32, "the perfect crystal's states there": 0.24}, "PBEsol": {"the residual resistivity, in µΩ·cm": 143, "the same from each cell alone, µΩ·cm": [149, 141, 138], "the same from η of 0.2 to 0.6 eV, µΩ·cm": 145, "the same for the perfect crystal, which should give zero, µΩ·cm": 8.8, "states at the Fermi level, per eV and atom": 0.34, "the perfect crystal's states there": 0.26}, "LDA": {"the residual resistivity, in µΩ·cm": 144, "the same from each cell alone, µΩ·cm": [150, 142, 140], "the same from η of 0.2 to 0.6 eV, µΩ·cm": 146, "the same for the perfect crystal, which should give zero, µΩ·cm": 9.2, "states at the Fermi level, per eV and atom": 0.35, "the perfect crystal's states there": 0.26}}, "the methods' range, as % of their mean": 3, "the resistivity over the number of defects for each 100 of all the sites, µΩ·cm": {"r²SCAN": 12, "PBEsol": 12, "LDA": 12}, "each element's rough share of the states at the Fermi level within the atoms' spheres, in r²SCAN, %": {"Ti": 63, "Si": 37}, "the relaxed cells, in PBEsol": {"density, g/cm³": 3.67, "the perfect crystal's density, g/cm³": 4.13, "swelling over the perfect crystal with as many sites, % by volume (unsure by 0.5 points or more)": 4.9, "the largest principal strain of any cell against the perfect crystal, at equal volumes, % (unsure by up to 2 points)": 1.8, "rms move of the atoms from their sites, Å": 0.54, "shortest and typical distance from an atom of the first element to the nearest of the second, Å": {"Ti–Ti": [3.17, 3.36], "Ti–Si": [2.46, 2.55], "Si–Si": [2.28, 2.41]}}, "the first cell": {"vectors, Å": [[1.741, -6.921, -10.673], [14.308, 0.026, 3.604], [0.004, -13.806, 7.092]], "atoms, Å": [["Si", 3.23, -15.65, -1.86], ["Si", 3.91, -7.77, -8.02], ["Si", 3.82, -20.46, -2.98], ["Si", 3.52, -17.72, -0.78], ["Si", 1.89, -3.59, 1.03], ["Si", 3.04, -11.83, -4.87], ["Si", 3.57, -7.6, -4.41], ["Si", 3.51, -6.07, -6.29], ["Si", 3.55, -3.72, -4.53], ["Si", 3.61, -10.03, -6.23], ["Si", 3.02, -15.42, 3.59], ["Si", 3.55, -7.67, -0.89], ["Si", 3.68, -5.99, -2.57], ["Si", 3.62, -3.54, -0.85], ["Si", 3.57, -10.27, -2.62], ["Si", 3.94, -12.84, 1.7], ["Si", 2.98, -1.24, -1.17], ["Si", 3.62, -7.56, 2.84], ["Si", 3.48, -6.07, 0.92], ["Si", 5.39, -10.19, -7.97], ["Si", 3.55, -10.21, 0.9], ["Si", 4.61, -15.24, -3.69], ["Si", 4.85, -13.23, -5.32], ["Si", 5.35, -10.26, -4.35], ["Si", 3.64, -10.36, 4.44], ["Si", 5.4, -14.57, -0.83], ["Si", 5.31, -13.06, -2.74], ["Si", 5.34, -10.21, -0.86], ["Si", 5.38, -17.43, -2.7], ["Si", 5.27, -14.82, 2.69], ["Si", 6.03, -12.45, 0.12], ["Si", 5.22, -10.19, 2.68], ["Si", 5.41, -17.38, 0.9], ["Si", 5.66, -5.42, 1.56], ["Si", 4.76, -8.18, 5.3], ["Si", 5.35, -14.72, 6.23], ["Si", 5.36, -13.13, 4.4], ["Si", 5.46, -10.57, 6.17], ["Si", 5.36, -3.58, -2.6], ["Si", 4.65, -5.38, 3.67], ["Si", 7.07, -7.73, -8.04], ["Si", 5.43, -13.01, 7.91], ["Si", 7.09, -17.27, -0.9], ["Si", 5.3, -3.17, 0.87], ["Si", 7.17, -7.54, -4.34], ["Si", 7.3, -6.03, -6.28], ["Si", 7.13, -17.33, 2.71], ["Si", 7.15, -10.16, -6.13], ["Si", 8.15, -12.03, -0.75], ["Si", 7.23, -7.64, -0.86], ["Si", 6.98, -5.9, -2.46], ["Si", 7.16, -3.54, -0.81], ["Si", 7.15, -10.31, -2.61], ["Si", 6.42, -12.24, 2.46], ["Si", 6.15, -8.02, 3.38], ["Si", 7.57, -6.75, 1.23], ["Si", 7.18, -3.39, 2.73], ["Si", 7.19, -10.06, 0.97], ["Si", 7.33, -12.92, 5.9], ["Si", 8.97, -14.64, -4.7], ["Si", 7.11, -5.95, 4.29], ["Si", 8.89, -10.25, -4.41], ["Si", 7.19, -10.03, 4.51], ["Si", 8.93, -19.16, -1.31], ["Si", 8.87, -14.75, -0.89], ["Si", 8.7, -13.17, -2.73], ["Si", 8.92, -9.79, -0.7], ["Si", 8.9, -17.25, -2.75], ["Si", 8.68, -8.15, 2.93], ["Si", 8.99, -15.1, 2.77], ["Si", 8.94, -13.29, 1.12], ["Si", 8.5, -11.13, 2.8], ["Si", 8.89, -17.48, 0.86], ["Si", 9.64, -8.4, 5.22], ["Si", 9.2, -14.9, 6.11], ["Si", 9.11, -13.28, 4.35], ["Si", 8.93, -10.57, 6.22], ["Si", 8.94, -3.48, -2.59], ["Si", 10.68, -7.71, -7.96], ["Si", 8.95, -13.09, 7.88], ["Si", 10.74, -17.28, -0.93], ["Si", 8.93, -3.47, 0.98], ["Si", 10.7, -7.58, -4.47], ["Si", 10.51, -5.95, -6.3], ["Si", 10.65, -17.28, 2.71], ["Si", 10.69, -10.25, -6.19], ["Si", 10.99, -12.56, -1.95], ["Si", 11.96, -14.88, 2.99], ["Si", 10.77, -7.7, -0.71], ["Si", 10.69, -6.13, -2.58], ["Si", 10.7, -3.44, -0.81], ["Si", 10.7, -10.19, -2.75], ["Si", 10.99, -7.38, 2.81], ["Si", 10.83, -5.91, 0.95], ["Si", 10.74, -3.38, 2.76], ["Si", 10.68, -11.49, 0.13], ["Si", 12.64, -14.04, -3.84], ["Si", 10.78, -5.86, 4.66], ["Si", 12.47, -10.24, -4.45], ["Si", 10.76, -10.42, 4.51], ["Si", 12.3, -14.48, -1.12], ["Si", 13.49, -12.34, -1.91], ["Si", 12.39, -9.95, -0.79], ["Si", 10.69, -10.44, 7.97], ["Si", 10.32, -9.22, 1.26], ["Si", 14.09, -15.1, 1.88], ["Si", 12.4, -13.39, 0.99], ["Si", 12.27, -9.73, 2.65], ["Si", 12.41, -17.33, 0.9], ["Si", 12.15, -14.84, 6.08], ["Si", 12.57, -13.11, 4.48], ["Si", 12.5, -10.55, 6.15], ["Si", 12.39, -17.27, 4.47], ["Si", 12.6, -8.72, 7.65], ["Si", 12.52, -0.87, 2.74], ["Si", 12.58, -13.18, 7.95], ["Si", 14.22, -17.58, -0.92], ["Si", 12.51, -3.43, 0.96], ["Si", 14.31, -15.33, -0.43], ["Si", 14.28, -7.66, -4.47], ["Si", 14.14, -6.08, -6.22], ["Si", 14.28, -17.47, 2.68], ["Si", 12.58, -3.26, 4.53], ["Si", 14.44, -12.11, 0.25], ["Si", 14.19, -7.59, -0.88], ["Si", 14.38, -5.95, -2.74], ["Si", 14.28, -3.56, -0.83], ["Si", 14.21, -10.11, -2.66], ["Si", 13.48, -11.81, 2.5], ["Si", 14.39, -15.01, 7.09], ["Si", 14.2, -7.63, 2.79], ["Si", 14.24, -6.09, 0.96], ["Si", 14.37, -3.43, 2.7], ["Si", 14.06, -9.81, 0.95], ["Si", 2.05, -8.61, -9.27], ["Si", 14.41, -7.59, 6.36], ["Si", 14.41, -5.99, 4.6], ["Si", 1.81, -10.47, -7.81], ["Si", 14.31, -10.1, 4.59], ["Si", 2.18, -14.65, -4.3], ["Si", 15.84, -13.17, -2.46], ["Si", 1.6, -10.0, -4.49], ["Si", 14.37, -10.43, 8.06], ["Si", 2.01, -19.45, -1.76], ["Si", 1.75, -14.24, -0.7], ["Si", 2.29, -12.9, -2.78], ["Si", 1.82, -10.15, -0.86], ["Si", 1.67, -17.29, -2.76], ["Si", 1.79, -14.09, 2.05], ["Si", 1.06, -12.21, 0.26], ["Si", 1.82, -10.32, 2.7], ["Si", 1.7, -17.46, 0.87], ["Si", 0.57, -1.18, -1.3], ["Si", 2.58, -12.53, 3.76], ["Si", 3.57, -17.43, -4.5], ["Si", 1.77, -3.63, -2.78], ["Ti", 1.84, -5.45, 2.97], ["Ti", 3.52, -15.48, 0.77], ["Ti", 3.61, -12.22, -0.79], ["Ti", 3.64, -12.39, 6.13], ["Ti", 5.42, -8.24, -6.09], ["Ti", 5.41, -19.36, -0.89], ["Ti", 5.36, -8.23, -2.63], ["Ti", 5.38, -5.54, -4.41], ["Ti", 5.3, -8.23, 0.91], ["Ti", 7.14, -15.32, -2.78], ["Ti", 7.11, -12.25, -4.48], ["Ti", 7.14, -15.37, 0.93], ["Ti", 7.18, -15.34, 4.5], ["Ti", 7.21, -1.41, 0.87], ["Ti", 8.92, -8.24, -6.19], ["Ti", 8.97, -8.26, -2.67], ["Ti", 8.9, -5.5, -4.33], ["Ti", 8.95, -5.48, -0.81], ["Ti", 9.07, -5.36, 2.8], ["Ti", 10.6, -15.28, -2.77], ["Ti", 10.57, -12.28, -4.44], ["Ti", 10.6, -15.42, 0.88], ["Ti", 10.85, -12.28, 2.68], ["Ti", 10.71, -1.45, 0.99], ["Ti", 10.79, -12.48, 6.26], ["Ti", 12.47, -8.27, -6.19], ["Ti", 12.44, -19.35, -0.93], ["Ti", 12.44, -8.21, -2.68], ["Ti", 12.4, -5.46, -4.39], ["Ti", 12.5, -5.46, -0.88], ["Ti", 12.5, -8.2, 4.75], ["Ti", 12.6, -5.31, 2.84], ["Ti", 14.34, -12.19, -4.39], ["Ti", 14.17, -15.39, 4.48], ["Ti", 14.34, -12.3, 6.23], ["Ti", 0.02, -12.42, 6.24], ["Ti", 1.8, -8.15, -6.35], ["Ti", 1.74, -8.24, -2.64], ["Ti", 1.76, -5.59, -4.44], ["Ti", 1.81, -8.21, 0.96], ["Ti", 1.78, -5.42, -0.91], ["Ti", 1.9, -8.44, 4.5]]}, "notes_on_the_results": {"doubts": ["In the relaxation up to 24% of a cell's atoms on sites moved by over 0.6 Å, so the lattice has partly rebuilt itself, and the name says only how it began.", "A relaxation stopped early, with forces of up to 0.38 eV/Å and pressures of up to 0.3 GPa."]}, "run_times": ["relaxations with the learned potential PET-MAD, and not DFT, 4 runs (198 atoms): 38 to 1,202 s each on 4 vCPUs (AMD EPYC, Intel Xeon).", "PBEsol relaxation, in VASP, 10 runs (198 atoms): 1,417 to 5,469 s each on 32 vCPUs (AMD EPYC, Intel Xeon).", "r²SCAN single point with optical matrix elements, in VASP, 6 runs (198 atoms): 1,604 to 3,168 s each on 32 vCPUs (AMD EPYC, Intel Xeon).", "PBEsol single point with optical matrix elements, in VASP, 6 runs (198 atoms): 1,127 to 2,192 s each on 32 vCPUs (AMD EPYC, Intel Xeon).", "LDA single point with optical matrix elements, in VASP, 6 runs (198 atoms): 1,025 to 1,902 s each on 32 vCPUs (AMD EPYC, Intel Xeon)."]}